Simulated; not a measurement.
{"defect": "As in place of Ga (an antisite)", "passivant": "H", "place": "3.1 Å into the In₀.₅Ga₀.₅As from interface 1, the upper cation-terminated (001) face of In₀.₅Ga₀.₅As under Al₂O₃", "stack": "Al₂O₃ on cation-terminated In₀.₅Ga₀.₅As(001)", "series": ["H beside an impurity on one Ga site of In₀.₅Ga₀.₅As (at Ga86) in a stack of Al₂O₃ on cation-terminated In₀.₅Ga₀.₅As(001), by the impurity", "H beside As on the Ga site of In₀.₅Ga₀.₅As in a stack of Al₂O₃ on cation-terminated In₀.₅Ga₀.₅As(001), by its depth at interface 1, the upper cation-terminated (001) face of In₀.₅Ga₀.₅As under Al₂O₃"], "model": "The clean cell has 262 atoms and is 11.8 × 11.7 Å in the plane. It repeats 19 Å of In₀.₅Ga₀.₅As and 13 Å of amorphous Al₂O₃, with no vacuum. The cell is a periodic stack of 19 Å of In₀.₅Ga₀.₅As(001), at its own r²SCAN lattice in the plane, and 13 Å of amorphous Al₂O₃, of about 3.2 g/cm³. The alloy is ordered, with In and Ga in alternate planes that are normal to the interface. The channel's two faces have 19 In–O, 14 Ga–O and 2 Ga–H bonds. The film has just enough oxygen to close every shell. The learned potentials NEP89 and PET-MAD melted the film and cooled it over about 140 ps, with restraints that kept the faces' chosen bonds, the layers and a small dipole, and kept it from crystallising. It was chosen from several such quenches for a clean gap and a weak field in the channel, in r²SCAN. r²SCAN made and undid 12 defects in it, to let it settle, and relaxed its atoms and its period. A real interface has many local structures, and this is only one model. The disorder of so small a cell leaves a built-in field of about 0.5 V/nm in the film, in HSE06, which shifts its levels with depth.", "method": "Plane-wave PAW DFT in our DFT code, with waves that fade out about a cutoff of 510 eV and end at 561, the one k-point (¼, ¼, ¼) and 0.01 eV of Gaussian smearing. The meta-GGA r²SCAN and the screened hybrid HSE06 each relaxed all the atoms, at a fixed lattice. The learned potential PET-MAD, which knows no charge, relaxed 46 starts of the bare defect and 88 with the passivant, and proposed their forms. Rough neutral single points, and then the relaxed states' orbitals, suggested which charges could be stable with the Fermi level between about -0.2 and 1.2 eV on HSE06's scale below. No charge past ±4 was tried, nor past ±2 in a cell that differs from the clean one only by an O atom or an added H. r²SCAN relaxed the likeliest forms, and any that were built by rule, with the charge +2, +1, 0, −1 or −2 when bare and +3, +2, +1, 0 or −1 with the passivant. In each charge that the bare defect or the passivated one held, it also relaxed any new form among the lowest two that another learned potential found from those forms and 32 or more distortions. For the bare and the passivated defect that search had two rounds, whose starts and forms are counted together, repeats included. The second had more and other distortions, and handed up to twice as many forms to r²SCAN. HSE06 relaxed the lowest of them, and further starts. Each charge's lowest state was then solved again with a free spin and a search for lower electronic states. A charge counts only if it stays at the defect, and its periodic images are removed by this study's own solution of Komsa and Pasquarello's model for layered dielectrics. The single points are only of the charges that HSE06 holds. So small a cell can't show a shallow level. A layer's band edges are calculated apart, in the same functional on a k-mesh, and lined up by the potential at its inner atoms. They are the bulk material's, and lack a thin layer's confinement, though a monolayer's are those of the lone sheet. A crystal's have r²SCAN's shift from spin–orbit coupling, which nothing else has, and a glass's lie in the tails of its bands. No energy has vibrations or temperature.", "known_errors": "Against 10 measured activation energies of H₂'s reaction with dangling bonds and of the H's loss, with zero-point terms, HSE06 was 0.35 eV off on average (16% of their size). That missed our marks, but beat predicting no change between like cases. The others' mean misses were: HISS 0.36 eV (17%), r²SCAN 0.39 eV (18%). At the Si and Ge of a channel, its barriers counted from H₂ in the gas were on average 0.33 eV too low (21%), and its energies to free an H atom 0.48 eV too high (18%). Some of the measured barriers count from H₂ dissolved in the oxide, which could move that first error by 0.1 eV (6%) either way. Those are all in Si, SiGe, SiC or SiO₂, and no other material's, passivant's or step's energy was checked. r²SCAN's anharmonic X–H stretches were on average 2.6% from 12 measured ones, some of them on free surfaces. That failed our check, as it did no better between like cases than predicting no change. Against 10 measured levels of dangling bonds at Si and SiC under SiO₂, HSE06 was 0.58 eV off on average (28% of the gap). That failed our check, as it did no better between like cases than predicting no change. On Si its +1/0 levels were on average 0.31 eV too low (28%), and its 0/−1 levels 0.13 eV too high (12%). On SiC those of a C adatom over a second-layer C, which may not be the measured centre, were 2.01 eV too high (62%). Against 46 measured levels of main-group defects in bulk crystals, placed in the middle of such stacks' channels, HSE06 gave a value for 43, and was 0.13 eV off on average (7% of the gap). That missed our marks, but beat predicting no change between like cases. Against 24 measured levels of transition metals placed likewise, HSE06 was 0.18 eV off on average (13% of the gap). That passed our check. Against 9 measured levels in insulators, which are less surely assigned, HSE06 gave a value for 7, and was 0.54 eV off on average (8% of the insulator's calculated gap), mostly too low. That missed our marks, but beat predicting no change between like cases. Against 36 measured valence offsets at insulators, HSE06 was 0.73 eV off on average (36% of their size), mostly too low. That missed our marks, but beat predicting no change between like cases. HSE06's isotropic hyperfine couplings were a median of 22% from 9 measured ones. That missed our marks, but beat predicting no change between like cases. This stack's HSE06 barrier for holes from In₀.₅Ga₀.₅As into amorphous Al₂O₃, as a mean over its interfaces, is 0.50 eV (19%) under one laboratory's measurement. This stack's HSE06 barrier for electrons from the valence edge of In₀.₅Ga₀.₅As into amorphous Al₂O₃, as a mean over its interfaces, is 0.08 eV (2%) under the median of 2 laboratories' measurements. A 4×4 k-mesh moved r²SCAN's formation energies of seven defects by up to 0.03 eV (about 1%) in a stack on Si that is 12 Å wide, and a Si vacancy's by 0.18 eV (about 5%) in one of 11 Å. The search for forms had one round unless the method says two, and it can miss a lower one, above all in a glass. After one round, a harder search put some charge over 0.1 eV lower in r²SCAN in 18 of 70 random defects, by 0.55 eV on average (19% of those formation energies) and up to 1.3. After two, a third round did so in 8 of 50 others, by 0.47 eV on average (23% of those formation energies) and up to 1.0. A state with fewer than two unpaired electrons had our DFT code's light search for lower electronic states, and its standard one lowered none of 180 such states. In 139 defects, VASP's r²SCAN levels on the same structures differed by 0.02 eV on average (0.8% of the first layer's HSE06 gap). In 73 cases drawn at random, a wider search from another seed found a passivated form over 0.1 eV lower in r²SCAN for 21, by up to 3.44 eV (74% of its binding energy). In 69 cases, VASP's r²SCAN binding energy on the same structures differed by 0.03 eV on average (0.5%).", "notes": ["In HSE06's charge +1 the passivant isn't bonded to As263, as it is in the rest. A level between the two sorts moves the passivant, which may have a barrier.", "The lone interstitial: In HSE06's charge +1 it brings the new bond As58–H263.", "Bare: In charge 0 the atoms ended in different forms in HSE06 and r²SCAN, so part of their difference is one of structure.", "Bare: In HSE06's charge 0 one of the stack's own H atoms has left its bond (Ga102–H114), which makes another defect. Its energy and levels include that reaction.", "With the passivant: In charge 0 it lies 4.4 Å into the In₀.₅Ga₀.₅As from interface 1, the upper cation-terminated (001) face of In₀.₅Ga₀.₅As under Al₂O₃.", "With the passivant: In charge −1 it lies 4.4 Å into the In₀.₅Ga₀.₅As from interface 1, the upper cation-terminated (001) face of In₀.₅Ga₀.₅As under Al₂O₃.", "With the passivant: At a level outside the gap of In₀.₅Ga₀.₅As, one of the two charges would in time give its carrier to those bands. It stays at the defect here, since this thin cell's gap is wider or its own atoms hold it."], "conventions": "Edges, levels and orbitals count from each functional's own valence edge of In₀.₅Ga₀.₅As, where that layer comes nearest to the bare defect, though a lone interstitial inside that layer counts from the edge at its own place. A built-in field makes that edge vary with depth, which moves any energy that changes the charge. A binding energy is what it takes to remove the passivant, and a reaction energy is negative where passivation gives energy off. An energy at an edge or at mid-gap has the Fermi level there in In₀.₅Ga₀.₅As, and each defect in its lowest held charge. Atoms keep their numbers in the clean stack, added ones follow those, and z runs across the layers. Each near atom is at its periodic image nearest the defect, so a bond may cross the cell's edge. An IAO charge is an atom's charge in our DFT code's intrinsic atomic orbitals.", "band_edges_eV": {"HSE06": {"In₀.₅Ga₀.₅As": {"valence": 0.0, "conduction": 0.52}, "amorphous Al₂O₃": {"valence": -2.38, "conduction": 3.06}}, "HISS": {"In₀.₅Ga₀.₅As": {"valence": 0.0, "conduction": 0.84}, "amorphous Al₂O₃": {"valence": -2.89, "conduction": 3.62}}, "TASK": {"In₀.₅Ga₀.₅As": {"valence": 0.0, "conduction": 0.83}, "amorphous Al₂O₃": {"valence": -1.92, "conduction": 4.2}}, "r²SCAN": {"In₀.₅Ga₀.₅As": {"valence": 0.0, "conduction": 0.19}, "amorphous Al₂O₃": {"valence": -1.76, "conduction": 2.62}}, "G₀W₀ from HSE06, in the bulk crystal, on HSE06's scale, with no like correction to the defect's levels": {"known_error": "G₀W₀'s edges aren't shown to be better than the hybrids'. It has no vertex terms or vibrations, its gap of Si is 1.41 eV, or 26% over the 1.12 measured at room temperature, and a start from r²SCAN made seven crystals' gaps 6 to 15% narrower.", "In₀.₅Ga₀.₅As": {"valence": -0.53, "conduction": 0.14}}}, "binding_energy_eV": {"against a free H atom": {"with both in charge +1": {"HSE06": 2.06, "HISS": 2.13, "r²SCAN": 2.1}, "with both in charge 0": {"HSE06": 1.63, "HISS": 1.59, "r²SCAN": 1.75}, "at the valence edge": {"HSE06": 1.83, "HISS": 1.75, "r²SCAN": 2.1}, "at mid-gap": {"HSE06": 2.06, "HISS": 2.13, "r²SCAN": 2.1}, "at the conduction edge": {"HSE06": 1.98, "HISS": 1.84, "r²SCAN": 2.1}}, "against interstitial H, as found at one place 7.3 Å into the In₀.₅Ga₀.₅As": {"at the valence edge, where HSE06 gives that the charge +1": {"HSE06": 0.22, "r²SCAN": 0.61}, "at mid-gap, where HSE06 gives that the charge +1": {"HSE06": 0.71, "r²SCAN": 0.7}, "at the conduction edge, where HSE06 gives that the charge +1": {"HSE06": 0.89, "r²SCAN": 0.8}}}, "reaction_energy_at_mid-gap_eV": {"exchanging atoms with H₂ molecules": {"HSE06": 0.2, "HISS": 0.13, "r²SCAN": 0.23}}, "effect on the gap of In₀.₅Ga₀.₅As": {"bare, it has a deep level in the gap; with the passivant, it has the charge +1 across the gap, as a fixed charge or an ionised donor": ["HSE06", "HISS"], "bare, it has a deep level in the gap; with the passivant, it has a deep level in the gap": ["TASK"], "bare, it has the charge +1 across the gap, as a fixed charge or an ionised donor; with the passivant, it has the charge +1 across the gap, as a fixed charge or an ionised donor": ["r²SCAN"]}, "lowest_held_charges_as_the_Fermi_level_rises_through_that_gap": {"bare": {"HSE06": ["+2", "+1", "0"], "HISS": ["+2", "+1", "0"], "TASK": ["+2", "+1", "0"], "r²SCAN": ["+1"]}, "passivated": {"HSE06": ["+1"], "HISS": ["+1"], "TASK": ["+1", "−1"], "r²SCAN": ["+1"]}}, "charge_transition_levels_eV": {"bare": {"+2/+1": {"HSE06": 0.23, "HISS": 0.39, "TASK": 0.14, "r²SCAN": -0.02}, "+1/0": {"HSE06": 0.43, "HISS": 0.54, "TASK": 0.42, "r²SCAN": 0.26}}, "passivated": {"+1/0, which are never the lowest together in HSE06": {"HSE06": 0.87, "HISS": 1.08, "TASK": 0.81, "r²SCAN": 0.61}, "+1/−1": {"HSE06": 0.8, "HISS": 1.0, "TASK": 0.77, "r²SCAN": 0.56}, "0/−1, which are never the lowest together in HSE06": {"HSE06": 0.74, "HISS": 0.91, "TASK": 0.73, "r²SCAN": 0.52}}}, "agreement_of_the_functionals": {"spread_of_the_binding_energy_at_mid-gap": "0.07 eV, or 3% of HSE06's binding energy", "all_give_the_reaction_with_the_elements_one_sign": true}, "bare_at_mid-gap_in_HSE06": [{"charge": "+1", "net_spin_moment_mu_B": 1, "atoms": [{"atom": "As263", "bonds_angstrom": {"As95": 2.454, "As94": 2.541, "As80": 2.566, "As77": 2.574}, "bond_angles_degrees": [101.5, 105.1, 108.0, 112.5, 113.9, 114.4], "iao_charge": 0.26}], "new_bonds_angstrom": {"As77–As263": 2.57, "As80–As263": 2.57, "As94–As263": 2.54, "As95–As263": 2.45}, "largest_move_of_a_host_atom_angstrom": {"within 5 Å": 0.13, "beyond": 0.08}, "hirshfeld_spins": {"As77": 0.19, "As80": 0.18, "As94": 0.14, "As263": 0.08}, "hyperfine_couplings_MHz": [{"atom": "As263", "isotope": "As-75", "isotropic": 2526.5, "principal_values": [2501.9, 2513.1, 2564.7]}, {"atom": "As77", "isotope": "As-75", "isotropic": 275.5, "principal_values": [208.5, 210.4, 407.6]}, {"atom": "As80", "isotope": "As-75", "isotropic": 274.4, "principal_values": [209.6, 211.9, 401.6]}, {"atom": "As94", "isotope": "As-75", "isotropic": 176.5, "principal_values": [123.5, 127.2, 278.9]}], "localised_orbitals": [{"eV": 0.02, "spin": "up", "filling": 1.0, "share_on_the_near_atoms": 0.71, "largest_shares": {"As77": 0.16, "As80": 0.15, "As94": 0.12, "As263": 0.12}}, {"eV": 0.65, "spin": "down", "filling": 0.0, "share_on_the_near_atoms": 0.7, "largest_shares": {"As77": 0.15, "As80": 0.14, "As94": 0.11, "As263": 0.11}}], "included_correction_for_periodic_images_eV": 0.04}], "passivated_in_HSE06": [{"charge": "+1", "net_spin_moment_mu_B": 0, "atoms": [{"atom": "As263", "bonds_angstrom": {"As95": 2.44, "As94": 2.462, "As77": 2.469}, "bond_angles_degrees": [105.3, 106.5, 113.7], "iao_charge": 0.15}, {"atom": "H264", "bonds_angstrom": {"As80": 1.519}, "iao_charge": 0.01}], "new_bonds_angstrom": {"As77–As263": 2.47, "As80–H264": 1.52, "As94–As263": 2.46, "As95–As263": 2.44}, "largest_move_of_a_host_atom_angstrom": {"within 5 Å": 0.79, "beyond": 0.36}, "included_correction_for_periodic_images_eV": 0.03, "near_atoms_angstrom": {"As263": [-0.87, -0.54, 0.97], "H264": [-0.07, -1.99, -0.21], "As77": [-2.31, 0.84, -0.49], "As94": [0.44, 0.78, 2.59], "Ga70": [-0.83, 2.14, -2.05], "As80": [0.87, -2.85, -1.03], "In65": [2.19, -0.86, -2.13], "In81": [2.09, 2.2, 1.0], "As62": [0.49, 0.59, -3.49], "As78": [0.5, 3.6, -0.54], "As73": [3.62, 0.73, -0.6], "As95": [-2.4, -1.92, 2.27], "In69": [-3.77, -0.82, -2.03], "In83": [2.04, -3.98, 0.99], "In97": [2.38, -0.57, 3.95], "Ga102": [-1.12, 1.98, 4.07], "In85": [-3.99, 2.19, 1.01], "Ga72": [-0.87, -4.01, -2.27], "Ga104": [-1.06, -3.64, 3.42]}}, {"charge": "0", "net_spin_moment_mu_B": 1, "atoms": [{"atom": "As263", "bonds_angstrom": {"H264": 1.556, "As94": 2.53, "As77": 2.537, "As80": 2.568}, "bond_angles_degrees": [85.8, 86.1, 87.7, 117.3, 120.8, 120.8], "iao_charge": 0.31}, {"atom": "H264", "bonds_angstrom": {"As263": 1.556}, "iao_charge": -0.08}], "new_bonds_angstrom": {"As77–As263": 2.54, "As80–As263": 2.57, "As94–As263": 2.53, "As263–H264": 1.56}, "largest_move_of_a_host_atom_angstrom": {"within 5 Å": 0.22, "beyond": 0.08}, "hirshfeld_spins": {"As80": 0.19, "As77": 0.17, "As94": 0.14, "As263": 0.1}, "hyperfine_couplings_MHz": [{"atom": "As263", "isotope": "As-75", "isotropic": 2437.2, "principal_values": [2401.2, 2409.6, 2500.7]}, {"atom": "As80", "isotope": "As-75", "isotropic": 210.9, "principal_values": [141.9, 142.8, 348.0]}, {"atom": "As77", "isotope": "As-75", "isotropic": 193.7, "principal_values": [133.5, 135.2, 312.4]}, {"atom": "As94", "isotope": "As-75", "isotropic": 125.0, "principal_values": [71.2, 73.3, 230.3]}], "localised_orbitals": [{"eV": 0.23, "spin": "up", "filling": 1.0, "share_on_the_near_atoms": 0.71, "largest_shares": {"As80": 0.15, "As77": 0.13, "As263": 0.12, "As94": 0.11}}, {"eV": 0.85, "spin": "down", "filling": 0.0, "share_on_the_near_atoms": 0.7, "largest_shares": {"As80": 0.15, "As77": 0.14, "As94": 0.12, "As263": 0.12}}], "included_correction_for_periodic_images_eV": 0.0}, {"charge": "−1", "net_spin_moment_mu_B": 0, "atoms": [{"atom": "As263", "bonds_angstrom": {"H264": 1.567, "As77": 2.577, "As94": 2.605, "As80": 2.622}, "bond_angles_degrees": [84.8, 85.3, 86.1, 116.6, 120.7, 120.7], "iao_charge": 0.25}, {"atom": "H264", "bonds_angstrom": {"As263": 1.567}, "iao_charge": -0.09}], "new_bonds_angstrom": {"As77–As263": 2.58, "As80–As263": 2.62, "As94–As263": 2.61, "As263–H264": 1.57}, "largest_move_of_a_host_atom_angstrom": {"within 5 Å": 0.28, "beyond": 0.2}, "localised_orbitals": [{"eV": 0.63, "spin": "both", "filling": 1.0, "share_on_the_near_atoms": 0.71, "largest_shares": {"As80": 0.16, "As77": 0.13, "As94": 0.12, "As263": 0.12}}], "included_correction_for_periodic_images_eV": 0.05}], "hydrogen's_vibrations_in_r²SCAN": {"charge": "+1", "stretches_with_only_that_bond's_atoms_moving_per_cm": [{"bond": "As80–H264", "length_angstrom": 1.524, "with_H": {"harmonic": 1958, "anharmonic_fundamental": 1824}, "with_D": {"harmonic": 1394, "anharmonic_fundamental": 1324}}], "harmonic_modes_of_its_H_with_all_other_atoms_held_per_cm": [524, 539, 1949], "their_zero_point_energy_eV": {"H": 0.187, "D": 0.132}}, "higher_forms_with_the_passivant": {"charge +1": {"r²SCAN": [{"eV_higher": 0.03, "net_spin_moment_mu_B": 0, "new_bonds_angstrom": {"As77–H264": 1.54, "As80–As263": 2.47, "As94–As263": 2.46, "As95–As263": 2.45}}, {"eV_higher": 0.3, "net_spin_moment_mu_B": 0, "new_bonds_angstrom": {"As77–As263": 2.49, "As80–H264": 1.51, "As94–As263": 2.47, "As95–As263": 2.43}}, {"eV_higher": 0.48, "net_spin_moment_mu_B": 0, "new_bonds_angstrom": {"As77–As263": 2.49, "As80–As263": 2.51, "As94–As263": 2.48, "As263–H264": 1.55}}, {"eV_higher": 0.75, "net_spin_moment_mu_B": 0, "new_bonds_angstrom": {"In65–H264": 2.04, "As77–As263": 2.57, "As80–As263": 2.73, "As80–H264": 1.55, "As94–As263": 2.59, "As95–As263": 2.48}, "broken_bonds_angstrom": {"In65–As80": 3.57}}, {"eV_higher": 0.87, "net_spin_moment_mu_B": 0, "new_bonds_angstrom": {"Ga70–H264": 1.88, "As77–As263": 2.63, "As77–H264": 1.56, "As80–As263": 2.61, "As94–As263": 2.61, "As95–As263": 2.47}, "broken_bonds_angstrom": {"Ga70–As77": 3.43}}, {"eV_higher": 1.11, "net_spin_moment_mu_B": 0, "new_bonds_angstrom": {"As80–As263": 2.48, "As80–H264": 1.53, "As94–As263": 2.47, "As95–As263": 2.46}, "broken_bonds_angstrom": {"As80–In83": 3.61}}, {"eV_higher": 1.21, "net_spin_moment_mu_B": 0, "new_bonds_angstrom": {"Ga70–H264": 1.65, "As77–As263": 2.49, "As80–As263": 2.5, "As94–As263": 2.48, "As95–As263": 2.42}, "broken_bonds_angstrom": {"As61–Ga70": 3.1}}]}, "charge 0": {"r²SCAN": [{"eV_higher": 0.22, "net_spin_moment_mu_B": 1, "new_bonds_angstrom": {"As77–As263": 2.57, "As80–H264": 1.58, "As94–As263": 2.54, "As95–As263": 2.45}}, {"eV_higher": 0.34, "net_spin_moment_mu_B": 1, "new_bonds_angstrom": {"As77–As263": 2.57, "As80–H264": 1.54, "As94–As263": 2.55, "As95–As263": 2.44}}, {"eV_higher": 0.42, "net_spin_moment_mu_B": 1, "new_bonds_angstrom": {"As77–As263": 2.46, "As80–H264": 1.52, "As94–As263": 2.45}}, {"eV_higher": 0.5, "net_spin_moment_mu_B": 1, "new_bonds_angstrom": {"As80–H264": 1.51, "As94–As263": 2.39, "As95–As263": 2.42}}, {"eV_higher": 1.21, "net_spin_moment_mu_B": 1, "new_bonds_angstrom": {"Ga70–H264": 1.75, "As77–As263": 2.55, "As77–H264": 1.66, "As80–As263": 2.65, "As94–As263": 2.64, "As95–As263": 2.46}, "broken_bonds_angstrom": {"Ga70–As77": 3.4}}]}, "charge −1": {"HSE06": [{"eV_higher": 0.09, "net_spin_moment_mu_B": 0, "new_bonds_angstrom": {"In87–As263": 2.66, "As90–As95": 2.47, "As95–As263": 2.53, "In101–O110": 2.32, "In101–O167": 2.25, "Ga104–As263": 2.46, "O116–H264": 0.98}, "broken_bonds_angstrom": {"In87–As95": 3.28, "As90–In101": 3.21, "As95–Ga104": 3.79, "In101–O235": 3.38, "Ga104–O116": 2.46}}], "r²SCAN": [{"eV_higher": 0.15, "net_spin_moment_mu_B": 0, "new_bonds_angstrom": {"As77–As263": 2.58, "As80–As263": 2.58, "As95–As263": 2.53, "As263–H264": 1.53}}, {"eV_higher": 0.22, "net_spin_moment_mu_B": 0, "new_bonds_angstrom": {"As80–As263": 2.75, "As94–As263": 2.52, "As95–As263": 2.49, "As263–H264": 1.56}}, {"eV_higher": 0.33, "net_spin_moment_mu_B": 0, "new_bonds_angstrom": {"As80–H264": 1.5, "As94–As263": 2.48, "As95–As263": 2.42, "Ga104–As263": 2.45, "Al143–O184": 1.98}, "broken_bonds_angstrom": {"As95–Ga104": 3.28, "In99–O184": 2.96}}, {"eV_higher": 0.79, "net_spin_moment_mu_B": 0, "new_bonds_angstrom": {"In65–As263": 2.91, "As77–As263": 2.46, "As80–H264": 1.54, "As94–As263": 2.48}}]}}, "charges_tried_and_not_held_with_the_passivant": {"r²SCAN": {"+3": "a hole lay in the stack's own filled states, wholly or in part"}}, "run_times": ["r²SCAN relaxation in our DFT code, 110 runs (262 to 263 atoms): 150 to 2,042 s each on 16 vCPUs (AMD EPYC, Intel Xeon, Intel Xeon 6975P-C, Intel Xeon Platinum 8488C).", "search of the defect's forms with the learned potential PET-MAD, 6 runs (262 to 263 atoms): 120 to 639 s each on 16 vCPUs (AMD EPYC, Intel Xeon).", "r²SCAN single point with a search for lower states in our DFT code, 12 runs (262 to 263 atoms): 114 to 453 s each on 32 vCPUs (AMD EPYC, AMD EPYC 9755, Intel Xeon).", "r²SCAN rough single points on the proposed forms in our DFT code, 19 runs (262 to 263 atoms): 39 to 507 s each on 16 vCPUs (AMD EPYC, AMD EPYC 9755, Intel Xeon, Intel Xeon 6975P-C).", "relaxations with a learned potential, and not DFT, 22 runs (262 to 263 atoms): 5 to 14 s each on one shared H100.", "HSE06 relaxation in our DFT code, 18 runs (262 to 263 atoms): 271 to 2,552 s each on 32 vCPUs (AMD EPYC, AMD EPYC 9755, Intel Xeon).", "HSE06 single point with a search for lower states in our DFT code (262 atoms): 55 s on one H200.", "HSE06 single point with a search for lower states in our DFT code, 6 runs (262 to 263 atoms): 56 to 70 s each on one H100.", "HISS single point with a search for lower states in our DFT code, 7 runs (262 to 263 atoms): 70 to 74 s each on one H100.", "TASK single point with a search for lower states in our DFT code, 6 runs (262 to 263 atoms): 16 to 19 s each on one H100.", "TASK single point with a search for lower states in our DFT code (262 atoms): 143 s on 32 vCPUs (AMD EPYC).", "r²SCAN relaxation in our DFT code, 2 runs (262 atoms): 14 to 25 s each on one H100.", "r²SCAN displacements of hydrogen in our DFT code (263 atoms): 1,111 s on 16 vCPUs (AMD EPYC 9755).", "HSE06 single point with a search for lower states in our DFT code, 3 runs (263 atoms): 969 to 1,308 s each on 60 vCPUs (AMD EPYC, Intel Xeon)."]}